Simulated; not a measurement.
{"formula": "BaNbO3", "space_group": "Pm-3m", "property": "surface energy and work function", "of": {"face": "(1 1 0)", "terminations": ["BaNbO, with 2 O at 1.45 Å beneath it as cut", "2 O, with BaNbO at 1.45 Å beneath it as cut"]}, "method": {"name": "r²SCAN on a slab", "program": "dft", "known_error": "In our r²SCAN tests, work functions were 0.2 eV too low on average and up to 0.7 (37 faces of 16 crystals), and five elements' mean surface energies within 21% of measurement; compounds' are untested."}, "notes": ["The surface stress is rough: in our test on one face of a metal, it went from 0.8 to 1.9 N/m with the mesh and the thickness.", "The cut breaks 25.2 Ba–O (2.90 Å) and 8.4 Nb–O (2.05 Å) bonds per nm², for the two new faces together.", "The slab's two sides differ, so its energy and stress are their means, and any pair of numbers is in the order of the terminations.", "The slab is bare and stoichiometric. A learned potential (PET-OMat) chose its cut and starting positions, from which r²SCAN relaxed it, with its middle held. A reconstruction may have been missed, and no other thickness was tried."], "structure": {"cell": {"a": 4.1}, "sites": [["Ba", "1a", 0, 0, 0], ["Nb", "1b", 0.5, 0.5, 0.5], ["O", "3c", 0, 0.5, 0.5]], "relaxed_in": "r²SCAN", "starting_structure": "a calculated one from the Materials Project", "slab": {"atoms": 25, "thickness_A": 14.5, "surface_cell": {"a": 4.1, "b": 5.8, "gamma": 90.0}}}, "values": {"mean_surface_energy_J_per_m2": 1.79, "work_function_eV": [3.49, 4.88], "mean_tensile_surface_stress_averaged_over_directions_N_per_m": -0.8, "outer_atoms_move_out_from_slab_middle_A": [{"Ba": 0.06, "Nb": -0.16, "O": -0.05}, {"O": -0.24}]}, "ground_state": {"method": "r²SCAN", "program": "dft", "energy_above_hull_meV_per_atom": 0, "magnetic_order": "none"}, "notes_on_the_results": {"notes": ["Another cut of this face gives 1.52 J/m²."]}, "run_times": {"this_property": ["The learned potential PET-OMat, first guess at the structure, which DFT may not use (5 atoms): 10 s on 4 vCPUs (AMD EPYC).", "The learned potential PET-OMat, screening and relaxations of candidate slabs, 3 runs (at most 112 atoms): from 34 s (1 face) to 2.5 min (7 faces) on 16 vCPUs (AMD EPYC), summing to 3.6 min.", "r²SCAN relaxation in a fixed cell, 5 runs (cell with vacuum): from 42 s (20 atoms, 81 k-points, 4 steps) to 14 min (60 atoms, 28 k-points, 10 steps) on 16 vCPUs, summing to 20 min.", "r²SCAN single point, 6 runs: from 15 s (20 atoms, 196 k-points, cell with vacuum) to 2.7 min (60 atoms, 60 k-points, cell with vacuum) on 16 vCPUs (AMD EPYC), summing to 5.9 min.", "r²SCAN single point, 3 runs (5 atoms): from 26 s (2,800 k-points) to 43 s (3,220 k-points) on 4 vCPUs, summing to 1.7 min.", "Together these used 8.1 vCPU-hours.", "These runs were for 5 cuts of its faces together."]}}